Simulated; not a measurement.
{"formula": "CeY2NpO8", "space_group": "Pmmm", "property": "magnetic ordering temperature, exchange couplings and magnons", "method": {"name": "r²SCAN+U (U = 1 eV on Ce and 1 eV on Np) fit to collinear orders' energies, with a classical Monte Carlo", "program": "The DFT code and UppASD 6.0.2", "known_error": "Our tests had too few crystals with such spins to give its error."}, "notes": ["These values belong to the calculated collinear order, which may well not be the real one, and another order would have others.", "The couplings are from the energies of collinear orders, with the relaxed crystal held. 14 runs were made, in cells of up to 24 atoms. The k-meshes have 60 to 75 points.", "The Curie–Weiss temperature is much rougher than an ordering temperature, and can have the wrong sign where couplings compete.", "With the same couplings, quantum spins S would have mean-field and Curie–Weiss temperatures (S + 1)/S times as large as these classical ones.", "With a U the couplings and magnons may still be too strong. Classical spins order too low, which can hide that in the temperature.", "The remaining notes are on the crystal's structure and ground state.", "The ground state's moments on neptunium are the spins alone, without the orbital moments that spin–orbit coupling brings. The real moments on neptunium, and their order, may be quite different, or they may vanish.", "In our tests on UO₂, CeO₂ and CeF₃, the gap in r²SCAN+U was about 1 to 3 eV too narrow (against the measured gaps in Chen and Kaltsoyannis, J. Phys. Chem. C 126, 11426, 2022; Lukens et al., Chemical Science, 2023; and Itoh et al., Journal of Luminescence, 2009).", "With spin–orbit coupling a gap in r²SCAN+U is usually too narrow, so it needn't be nearer the real one than the gap without.", "r²SCAN+U can choose the wrong magnetic order, or give one to a crystal that really has none."], "caution": "Some of these results are doubtful; see the notes after them.", "values": {"curie_temperature_K": null}, "structure": {"cell": {"a": 3.818, "b": 5.337, "c": 7.478}, "sites": [["Ce", "1a", 0, 0, 0], ["Y", "2t", 0.5, 0.5, 0.2526], ["Np", "1c", 0, 0, 0.5], ["O", "2o", 0.5, 0.2482, 0], ["O", "2p", 0.5, 0.2306, 0.5], ["O", "4u", 0, 0.2401, 0.2703]], "relaxed_in": "r²SCAN+U (U = 1 eV on Ce and 1 eV on Np)", "starting_structure": "a calculated one from the Alexandria database"}, "ground_state": {"method": "r²SCAN+U", "program": "dft", "energy_above_hull_meV_per_atom": 17, "magnetic_order": "ferromagnetic", "kind_of_order_is_decided_in_this_method": false}, "notes_on_the_results": {"notes": ["Because of the f moments of Np, none of the figures below is given as a value.", "They are fitted to E = −Σ J e·e over pairs of unit vectors, so a positive J favours parallel spins. There are 4 couplings, out to 7.5 Å, which take in those of longer bonds. Of the couplings, 1 is too small to tell from none, and taken as none. The model lacks a coupling between spins two steps apart along a row of neighbours, at 7.6 Å, which no order in a merely doubled cell can show. The fit misses the energies by 0.03 meV per spin, where those energies span 24 meV per spin. The spins are Np 1.0 μB, by the orders' net moments. Spin–orbit coupling is left out, and the functional describes the f moments of Np badly, so what follows may be far from the truth.", "The chief couplings in meV, each with the first atom's number of such neighbours: Np–Np +11.9 (2 at 3.82 Å), −0.13 (2 at 5.34 Å), +0.02 (4 at 6.56 Å).", "All of one atom's couplings add up to: Np +23.6 meV.", "Cooled in UppASD, the model ends in a spiral or canted state, 0.17 meV per spin below this order. That gain is 1.4% of the cooled state's energy. In that state the Np–Np pairs at 5.34 Å that are parallel in this order have a mean cosine of −1.00, and the Np–Np pairs at 6.56 Å that are parallel in this order have a mean cosine of −1.00.", "In a classical Monte Carlo (UppASD) the cooled state orders at 5.4 K, against 93 K in mean field. That state isn't the collinear order that was calculated. Its couplings of over a twentieth of the strongest join the spins only into chains. The Monte Carlo's figure then rests on what little holds the order together, and on the shape of the sample that was simulated, so it isn't given as a value. Whether and where the real crystal orders would also depend on quantum fluctuations and on the anisotropy, which is left out. The Curie–Weiss temperature is +91 K for these classical spins.", "The remaining notes are on the crystal's structure and ground state.", "The magnetic order is undecided, since the lowest states are too close to rank with confidence.", "The gap depends on the order: in r²SCAN+U and on the same k-points, another state, with opposed spins and no net moment, has a gap that is 0.10 eV wider."]}, "run_times": {"this_property": ["r²SCAN+U single point, 14 runs (24 atoms, spin-polarised): from 37 s (64 k-points) to 1.8 min (72 k-points) on 16 vCPUs, summing to 11 min.", "UppASD, classical Heisenberg Monte Carlo temperature scan with the model's ground state (1 spin and 4 couplings per cell, supercells of some thousands of spins): 26 s on 16 vCPUs (AMD EPYC).", "Together these used 3.1 vCPU-hours."]}}